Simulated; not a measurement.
{"formula": "CaMg8Ag4", "space_group": "I4/mmm", "property": "plasma frequency and Fermi velocity", "method": {"name": "r²SCAN", "program": "The DFT code and BoltzTraP2 26.3.1", "known_error": "In our tests on 28 metals, its plasma frequencies missed the measured ones by 13% in the median and were mostly too high, most of all in the magnets Fe and FeSn, at 1.7 and 2.6 times the measured."}, "notes": ["BoltzTraP2 interpolated the bands from 3534 irreducible k-points. The sums over the Fermi surface are at 300 K, without spin–orbit coupling. The plasma frequency is Drude's, unscreened. All electrons are taken to have one mean free path λ, which isn't calculated. Correlations that make electrons heavier are left out."], "structure": {"cell": {"a": 9.82, "c": 5.667}, "sites": [["Ca", "2a", 0, 0, 0], ["Mg", "8i", 0.3442, 0, 0], ["Mg", "8j", 0.2824, 0.5, 0], ["Ag", "8f", 0.25, 0.25, 0.25]], "relaxed_in": "r²SCAN", "starting_structure": "a calculated one from the Alexandria database"}, "values": {"plasma_frequency_eV": 5.1, "rms_fermi_velocity_1e5_m_per_s": 7.17, "resistivity_times_mean_free_path_1e-16_ohm_m2": 15.1, "lowest_plasma_frequency_eV": 4.97, "highest_plasma_frequency_eV": 5.16, "resistivity_times_mean_free_path_along_best_axis_1e-16_ohm_m2": 15.0, "resistivity_times_mean_free_path_along_worst_axis_1e-16_ohm_m2": 15.1}, "ground_state": {"method": "r²SCAN", "program": "dft", "energy_above_hull_meV_per_atom": 11, "magnetic_order": "none"}, "notes_on_the_results": {"notes": ["The plasma frequency is 5.16 eV in the ab plane and 4.97 along c, with a root mean square of 5.10. On their own k-mesh, these sums have 0.41 states per eV and atom at the Fermi level.", "The resistivity times λ is 15.1 × 10⁻¹⁶ Ω m² in the ab plane and 15.0 along c, with a harmonic mean of 15.1."]}, "run_times": {"this_property": ["r²SCAN single point with band energies (13 atoms, 160 k-points, bands at 36 k-points): 23 s on 4 vCPUs (AMD EPYC).", "r²SCAN single point with band energies, 14 runs (13 atoms, 160 k-points): from 14 s (bands at 84 k-points) to 37 s (bands at 883 k-points) on 16 vCPUs, summing to 6.3 min.", "BoltzTraP2, band interpolation and Boltzmann transport, 5 runs (13 atoms, 10 bands): from 8 s (36 irreducible k-points) to 23 s (1,269 irreducible k-points) on 4 vCPUs (AMD EPYC), summing to 65 s.", "BoltzTraP2, band interpolation and Boltzmann transport (13 atoms, 10 bands, 3,534 irreducible k-points): 82 s on 32 vCPUs (AMD EPYC).", "Together these used 2.5 vCPU-hours."]}}